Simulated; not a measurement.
{"formula": "YNi2Ga2", "space_group": "P4/nmm", "property": "relaxed structure and formation energy", "method": {"name": "r²SCAN", "program": "dft", "known_error": "On magnetic metals in our tests, it missed measured formation enthalpies by 0.08 eV per atom and volumes by 2% on average. Its competing phases and elements may have used any of our builds. Put on one zero, their energies agreed within 0.13 meV per atom in nine of ten, but about one magnetic run in fifty ended in another state."}, "notes": ["A learned potential took the relaxation's first steps, and DFT finished it. No distortion of lower symmetry was looked for, except any that an order of spins or orbitals brings, so the crystal may be unstable against one.", "The hull is built from a list of measured and predicted phases of these elements, in the same method. Most of those were relaxed by a learned potential and then loosely by DFT, which in a few left the potential's cell as it was.", "In our tests the cohesive energies of 22 transition metals missed by 0.4 eV per atom on average, and a compound carries its elements' errors in proportion.", "The states at the Fermi level are averaged over about 0.1 eV.", "A label such as Ni1 counts that element's sites, in the structure's order.", "The formation energy is relative to hcp Y (ferromagnetic in r²SCAN, unlike the real metal; the moments lower that metal by about 40 meV per Y atom), ferromagnetic fcc Ni and α-Ga.", "Our list of phases has no other structure of this formula, so none was compared."], "caution": "Some of these results are doubtful; see the notes after them.", "values": {"formation_energy_eV_per_atom": -0.601, "energy_above_hull_meV_per_atom": 22, "cohesive_energy_eV_per_atom": 4.42, "band_gap_eV": 0.0, "states_at_fermi_level_per_eV_per_atom": 0.63, "unenhanced_sommerfeld_coefficient_mJ_per_K2_per_mol_of_atoms": 1.48, "density_g_per_cm3": 7.18, "volume_Å3_per_atom": 16.0, "magnetic_order": "antiferromagnetic", "kind_of_order_is_decided_in_this_method": false, "net_moment_μB_per_formula_unit": 0.0, "dimensions_of_bonding": 3, "is_polar": false, "nearest_neighbours_Å": {"Ni–Ga": 2.34, "Y–Ni": 3.08}, "neighbours": {"Y": "8 Ni (4 at 3.08 and 4 at 3.17 Å) and 8 Ga (4 at 3.10 and 4 at 3.18 Å)", "Ni1": "4 Ga at 2.38 Å, 4 Ni at 2.86 Å and 4 Y at 3.17 Å [distorted cuboctahedron]", "Ni2": "5 Ga (1 at 2.34 and 4 at 2.41 Å) and 4 Y at 3.08 Å", "Ga1": "4 Ni at 2.41 Å, 4 Ga at 2.86 Å and 4 Y at 3.18 Å [distorted cuboctahedron]", "Ga2": "5 Ni (1 at 2.34 and 4 at 2.38 Å) and 4 Y at 3.10 Å"}, "lowest_mixture_of_other_formulas": [{"formula": "YNi3Ga2", "space_group": "P-62m", "share_of_atoms": 0.6, "formation_energy_eV_per_atom": -0.566, "structure_is_by_analogy": true}, {"formula": "YNiGa2", "space_group": "Cmmm", "share_of_atoms": 0.4, "formation_energy_eV_per_atom": -0.708, "structure_is_by_analogy": true}], "energy_above_that_mixture_meV_per_atom": 22}, "structure": {"origin_choice": 2, "cell": {"a": 4.044, "c": 9.781}, "sites": [["Y", "2c", 0.25, 0.25, 0.249], ["Ni", "2a", 0.75, 0.25, 0], ["Ni", "2c", 0.25, 0.25, 0.6332], ["Ga", "2b", 0.75, 0.25, 0.5], ["Ga", "2c", 0.25, 0.25, 0.8725]], "relaxed_in": "r²SCAN", "before_relaxation": {"source": "a calculated one from the Open Quantum Materials Database", "space_group": "P4/nmm", "origin_choice": 2, "cell": {"a": 4.07, "c": 9.93}, "sites": [["Y", "2c", 0.25, 0.25, 0.2481], ["Ni", "2a", 0.75, 0.25, 0], ["Ni", "2c", 0.25, 0.25, 0.6349], ["Ga", "2b", 0.75, 0.25, 0.5], ["Ga", "2c", 0.25, 0.25, 0.8725]]}}, "notes_on_the_results": {"notes": ["The YNi₃Ga₂ in the mixture lies 14 meV per atom below a measured form, which is in space group P6/mmm (COD 1523637).", "The YNiGa₂ in the mixture lies 14 meV per atom below a measured form, which is in space group Cmcm (COD 1523101).", "The relaxed crystal is itself among the listed phases, one from OQMD.", "The magnetic order is undecided, since the lowest states are too close to rank with confidence. DFT often gives a metal weak moments that the real one lacks, so this one's may not be real."]}, "run_times": {"relaxation_and_ground_state": ["The learned potential PET-OMat, first guess at the structure, which DFT may not use (10 atoms): 10 s on 4 vCPUs (Intel Xeon).", "r²SCAN single point, 9 runs: from 6 s (10 atoms, 196 k-points, light settings) to 31 s (20 atoms, 98 k-points, spin-polarised, light settings) on 4 vCPUs (AMD EPYC), summing to 2.4 min.", "r²SCAN single point, 8 runs (spin-polarised): from 10 s (10 atoms, 576 k-points) to 51 s (40 atoms, 49 k-points, light settings) on 16 vCPUs (AMD EPYC), summing to 3.2 min.", "r²SCAN relaxation, 3 runs (spin-polarised): from 14 s (10 atoms, 256 k-points, 6 steps) to 29 s (20 atoms, 288 k-points, 4 steps) on 16 vCPUs (AMD EPYC), summing to 66 s.", "r²SCAN single point with band energies (20 atoms, 288 k-points, bands at 96 k-points, spin-polarised): 33 s on 16 vCPUs (AMD EPYC).", "Together these used 87 vCPU-minutes."]}}